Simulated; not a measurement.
{"formula": "Gd2USe5", "space_group": "Pnma", "property": "Mössbauer parameters", "of": {"nucleus": "155Gd"}, "method": {"name": "r²SCAN", "program": "dft", "known_error": "In our tests its isomer shifts missed 17 measured ones by 0.02 mm/s on average, of a range of 0.7."}, "notes": ["The parameters are for atoms at rest. Velocities are for the γ ray of 86.5 keV. The coupling is eQVzz, for the ground level's tabulated quadrupole moment Q of +1270 mb (Stone, IAEA, INDC(NDS)-0833, 2021).", "The isomer shift is against a source in SmPd₃, from the density at the nucleus by a straight line that is fitted to the measured shifts of 17 sites. Thirteen of those sites are in closely related silicides, and none is in an oxide. In our tests on three metals, Vzz was 0.4 to 1.6 times the measured one.", "Spin–orbit coupling is left out, which can move the gradients at and beside Gd and U. In our tests it moved some heavy elements' by next to nothing, and Bi's in Bi₂Se₃ by over half.", "The gradients are those of the magnetic state, whose order, uneven filling of the orbitals or slight distortion can give a site a gradient or an asymmetry that the structure's symmetry forbids.", "Where the asymmetry is near 1, the signs and Vzz's axis say little.", "The remaining notes are on the crystal's structure and ground state.", "A partly filled 5f shell has several states in r²SCAN, and a calculation can end in one that is up to 0.1 eV per atom above the lowest, with another gap and another ranking of the magnetic orders.", "The ground state's moments on uranium are the spins alone, without the orbital moments that spin–orbit coupling brings. The real moments on uranium, and their order, may be quite different, or they may vanish.", "r²SCAN puts the filled 5f levels of uranium too high and the empty ones too low, so the real gap may be much wider than r²SCAN's.", "The ground state's band edges weren't searched for again with spin–orbit coupling, so its gap with that may be too wide. The ground state's two gaps alone don't show whether spin–orbit coupling has inverted the bands.", "With spin–orbit coupling a gap in r²SCAN is usually too narrow, unless the bands are inverted, so it needn't be nearer the real one than the gap without.", "r²SCAN can choose the wrong magnetic order, or give one to a crystal that really has none."], "caution": "The crystal's structure or ground state is in some doubt; see the notes after the results.", "values": {"sites": {"Gd": {"isomer_shift_mm_per_s": 0.66, "quadrupole_coupling_mm_per_s": 3.18, "Vzz_1e21_V_per_m2": 7.23, "asymmetry": 0.9, "Vzz_axis": "at 60° to its shortest bond (to Se)"}}}, "structure": {"cell": {"a": 12.313, "b": 8.353, "c": 7.807}, "sites": [["Gd", "8d", 0.1797, 0.0028, 0.0144], ["U", "4c", 0.4891, 0.25, 0.0791], ["Se", "4c", -0.0003, 0.25, 0.0385], ["Se", "4c", 0.2163, 0.25, 0.2971], ["Se", "4c", 0.3169, 0.25, 0.8255], ["Se", "8d", 0.1002, 0.0453, 0.6613]], "relaxed_in": "r²SCAN", "starting_structure": "a calculated one from the Materials Project"}, "ground_state": {"method": "r²SCAN", "program": "dft", "energy_above_hull_meV_per_atom": 8, "magnetic_order": "antiferromagnetic", "kind_of_order_is_decided_in_this_method": false}, "notes_on_the_results": {"notes": ["No hyperfine field is given, since in our tests at Eu and Gd its contact part was 3 to 8 times the whole measured field.", "The remaining notes are on the crystal's structure and ground state.", "The magnetic order is undecided, since the lowest states are too close to rank with confidence.", "The gap depends on the order: in r²SCAN and on the same k-points, another state, with a net moment of 2.0 μB per formula unit, has a gap that is 0.07 eV narrower."]}, "run_times": {"this_property": ["r²SCAN single point with electric field gradients (32 atoms, 64 k-points, spin-polarised): 20 min on 16 vCPUs (AMD EPYC)."]}}